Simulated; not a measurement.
{"formula": "MgF2", "space_group": "P4_2/mnm", "property": "electric field gradients and quadrupole couplings", "method": {"name": "r²SCAN", "program": "dft", "known_error": "In our tests on 74 crystals, 83 quadrupole couplings of various elements lay typically 10% from the measured ones, and within 25% four times in five, though small ones can be far off."}, "notes": ["The gradients are for atoms at rest. Vzz is the tensor's principal value of largest size. A coupling is the size of eQVzz/h, for the isotope's tabulated quadrupole moment Q (Stone, IAEA, INDC(NDS)-0833, 2021).", "The remaining notes are on the crystal's structure and ground state.", "The gap of a halide in r²SCAN is typically 25 to 35% too narrow, by our tests."], "values": {"sites": {"Mg": {"Vzz_1e21_V_per_m2": 0.7, "asymmetry": 0.23, "Vzz_axis": "at right angles to c", "isotope": "25Mg", "quadrupole_coupling_size_MHz": 3.38, "highest_NQR_line_MHz": 1.0}, "F": {"Vzz_1e21_V_per_m2": -4.72, "asymmetry": 0.31}}}, "structure": {"cell": {"a": 4.622, "c": 3.047}, "sites": [["Mg", "2a", 0, 0, 0], ["F", "4f", 0.3029, 0.3029, 0]], "relaxed_in": "r²SCAN", "starting_structure": "a measured one from the Crystallography Open Database"}, "measured": ["The measured quadrupole coupling of its Mg atoms is 3.51 MHz, for ²⁵Mg, by nuclear magnetic resonance, on a powder (Sadoc et al., arXiv:1105.1645, 2011).", "The measured asymmetry of the field gradient of its Mg atoms is 0.32, at the Mg site, by nuclear magnetic resonance, on a powder (Sadoc et al., arXiv:1105.1645, 2011)."], "ground_state": {"method": "r²SCAN", "program": "dft", "energy_above_hull_meV_per_atom": 0, "magnetic_order": "none"}, "run_times": {"this_property": ["r²SCAN single point with electric field gradients (6 atoms, 588 k-points): 2 s on 4 vCPUs (AMD EPYC)."]}}